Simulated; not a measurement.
{"formula": "C17H15ClO", "space_group": "P-1", "property": "orbital make-up of the electronic states", "method": {"name": "r²SCAN+rVV10, with Löwdin's projections of the states", "program": "our DFT code", "known_error": "In our tests on 61 crystals, our DFT code and VASP agreed within 0.05 eV on a centre and 1 point on a share nine times in ten, but another choice of orbitals often changes a share by 10 to 60% of itself, and typically moves a centre by 0.1 eV, or by 0.3 for an early metal's d and 0.7 for a metal's p."}, "notes": ["Our DFT code projects the states on free atoms' orbitals, made orthogonal by Löwdin's method, and our own script averages over energy, so counts and shares are approximate.", "A shell's centre is the mean energy of the middle 80% of its filled states, over all its element's atoms, and its marks are the means around their 10% and 90% points. Its count includes its share of the bonds, so a formally empty shell has one too.", "What a shell has below the lowest energy that is counted, as in the 2s bands of N, O and F, is left out, so its count can be short.", "Energies are from the valence-band top, and states are counted down to −12 eV. A shell may have gaps between its marks, so its centre is a mean and needn't be a level. Weight in a distant band can pull a mark far out, and the centre too.", "The shares of the highest filled and the lowest empty state are means over any states that are degenerate with them. Those within 0.3 eV can differ, since a flatter band nearby can outweigh that state.", "The rest of the states lies in shells that aren't named, such as most elements' outer s, or in no orbital, as between the atoms.", "The remaining notes are on the crystal's structure and ground state.", "In a crystal of molecules, the gap in r²SCAN+rVV10 was typically 35 to 45% narrower than by G₀W₀ in our tests."], "structure": {"cell": {"a": 5.825, "b": 7.41, "c": 15.331, "alpha": 99.82, "beta": 99.15, "gamma": 96.08}, "sites": [["C", "2i", 0.0007, 0.1815, 0.1292], ["C", "2i", 0.0348, 0.2194, 0.0395], ["C", "2i", 0.0391, 0.8931, 0.7028], ["C", "2i", 0.1536, 0.7332, 0.1069], ["C", "2i", 0.1682, 0.7423, 0.0208], ["C", "2i", 0.1792, 0.1782, 0.2827], ["C", "2i", 0.1722, 0.4619, 0.6196], ["C", "2i", 0.1974, 0.2133, 0.198], ["C", "2i", 0.2168, 0.8888, 0.854], ["C", "2i", 0.2369, 0.9283, 0.77], ["C", "2i", 0.3012, 0.7176, 0.264], ["C", "2i", 0.3101, 0.4328, 0.7798], ["C", "2i", 0.3307, 0.6871, 0.1738], ["C", "2i", 0.3416, 0.4043, 0.6902], ["C", "2i", 0.4278, 0.7156, 0.4281], ["C", "2i", 0.4625, 0.6763, 0.3323], ["C", "2i", 0.4687, 0.3872, 0.8471], ["H", "2i", -0.0091, 0.7646, 0.1287], ["H", "2i", 0.0209, 0.5071, 0.6463], ["H", "2i", 0.1105, 0.3501, 0.5613], ["H", "2i", 0.1474, 0.7767, 0.2808], ["H", "2i", 0.1579, 0.4941, 0.7966], ["H", "2i", 0.2552, 0.5771, 0.5941], ["H", "2i", 0.3306, 0.2048, 0.3366], ["H", "2i", 0.3944, 0.5876, 0.4535], ["H", "2i", 0.3281, 0.7218, -0.0052], ["H", "2i", 0.3646, 0.2684, 0.1841], ["H", "2i", 0.3715, 0.9168, 0.9066], ["H", "2i", 0.4031, 0.987, 0.7568], ["H", "2i", 0.416, 0.203, 0.5278], ["H", "2i", 0.2796, 0.7918, 0.4348], ["H", "2i", 0.4378, 0.4098, 0.9158], ["O", "2i", 0.2312, 0.2199, 0.019], ["Cl", "2i", 0.0661, 0.939, 0.5971]], "relaxed_in": "r²SCAN+rVV10", "starting_structure": "a measured one from the Crystallography Open Database"}, "values": {"filled_shells": {"C 2p": {"electrons_per_atom": 2.8, "centre_eV": -4.75, "lower_mark_eV": -9.0, "upper_mark_eV": -1.1}, "H 1s": {"electrons_per_atom": 0.7, "centre_eV": -5.42, "lower_mark_eV": -9.4, "upper_mark_eV": -3.1}, "O 2p": {"electrons_per_atom": 4.6, "centre_eV": -3.0, "lower_mark_eV": -6.3, "upper_mark_eV": -0.4}, "Cl 3p": {"electrons_per_atom": 5.1, "centre_eV": -3.69, "lower_mark_eV": -7.0, "upper_mark_eV": -2.0}}, "shares_within_0.3_eV_of_the_valence_band_top_percent": {"C 2p": 82, "O 2p": 13, "H 1s": 3, "Cl 3p": 1, "the rest": 1}, "shares_within_0.3_eV_of_the_conduction_band_bottom_percent": {"C 2p": 79, "O 2p": 15, "H 1s": 1, "Cl 3p": 1, "the rest": 4}, "shares_of_the_highest_filled_state_percent": {"C 2p": 85, "O 2p": 8, "Cl 3p": 3, "H 1s": 3, "the rest": 1}, "shares_of_the_lowest_empty_state_percent": {"C 2p": 77, "O 2p": 17, "Cl 3p": 1, "H 1s": 1, "the rest": 4}}, "ground_state": {"method": "r²SCAN+rVV10", "program": "our DFT code", "energy_above_hull_meV_per_atom": 170, "magnetic_order": "none"}, "notes_on_the_results": {"notes": ["The remaining notes are on the crystal's structure and ground state.", "Its volume ends 8% smaller than in the measured structure from which it began. The calculation leaves out thermal and zero-point expansion."]}, "run_times": {"this_property": ["Our DFT code, r²SCAN+rVV10 single point with density of states (68 atoms, 60 k-points, 320-point k-mesh for the density of states): 2.4 min on 16 vCPUs (AMD EPYC)."]}}